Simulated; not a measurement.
{"formula": "ScTiPdPt", "space_group": "F-43m", "property": "plasma frequency and Fermi velocity", "method": {"name": "r²SCAN", "program": "The DFT code and BoltzTraP2 26.3.1", "known_error": "In our tests on 28 metals, its plasma frequencies missed the measured ones by 13% in the median and were mostly too high, most of all in the magnets Fe and FeSn, at 1.7 and 2.6 times the measured."}, "notes": ["BoltzTraP2 interpolated the bands from 120 irreducible k-points. The sums over the Fermi surface are at 300 K, without spin–orbit coupling. The plasma frequency is Drude's, unscreened. All electrons are taken to have one mean free path λ, which isn't calculated. Correlations that make electrons heavier are left out."], "values": {"plasma_frequency_eV": 4.93, "rms_fermi_velocity_1e5_m_per_s": 3.99, "resistivity_times_mean_free_path_1e-16_ohm_m2": 8.15}, "structure": {"cell": {"a": 6.441}, "sites": [["Sc", "4a", 0, 0, 0], ["Ti", "4b", 0.5, 0.5, 0.5], ["Pd", "4c", 0.25, 0.25, 0.25], ["Pt", "4d", 0.75, 0.75, 0.75]], "relaxed_in": "r²SCAN", "starting_structure": "a calculated one from the Alexandria database"}, "ground_state": {"method": "r²SCAN", "program": "dft", "energy_above_hull_meV_per_atom": 106, "magnetic_order": "none"}, "notes_on_the_results": {"notes": ["On their own k-mesh, these sums have 0.98 states per eV and atom at the Fermi level."]}, "run_times": {"this_property": ["r²SCAN single point with band energies, 3 runs (4 atoms, 9×9×9 k-mesh): from 5 s (bands at 47 k-points) to 38 s (bands at 320 k-points) on 4 vCPUs, summing to 49 s.", "BoltzTraP2, band interpolation and Boltzmann transport, 2 runs (4 atoms, 4 bands): 8 s (120 irreducible k-points) and 10 s (47 irreducible k-points) on 4 vCPUs (AMD EPYC).", "Together these used 4.5 vCPU-minutes."]}}